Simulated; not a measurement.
{"formula": "MnFe2O4", "space_group": "Fd-3m", "property": "the electronic and static permittivities, Born charges and optical vibrations at Γ", "method": {"name": "a repeat of the dielectric response, starting from the crystal as relaxed in r²SCAN+U (U = 1.7 eV on Mn and 2.5 eV on Fe)", "program": "VASP 6.6.1; our DFT code", "the_first_calculation_was_run_in": "PBEsol+U", "as_run": ["The electronic permittivity wasn't repeated. In PBEsol+U the least direct gap is only 0.87 eV, and under 1 eV VASP's response needs more k-points than we give it time for. The ions' part of the permittivity wasn't repeated."], "the_first_calculation_in_general": "Perturbation theory gives the electronic permittivity and Born charges, without dispersion corrections. Where it can't take the ground state's functional, the crystal is relaxed in another. Harmonic vibrations give the ions' part. Against measurements, r²SCAN's electronic permittivity was typically 5% off (HSE06's 2%), at worst 31% high or 66% low, and the top frequency 3%. Across 120 crystals, r²SCAN's static permittivity was typically 4% off below 20, and 21% above. Our DFT code gives the electrons' response and force constants. A repeat uses VASP. Our own scripts take slopes where VASP gives only forces or Berry phases, impose symmetry and sum rules, find the modes, and apply Gonze and Lee's formulas.", "caveats": ["It is calculated as a normal spinel, with all the Mn on the tetrahedral sites. Real samples are partly inverted."]}, "caution": "Some of these results are doubtful; see the notes after them.", "structure": {"origin_choice": 2, "cell": {"a": 8.532}, "sites": [["Mn", "8a", 0.125, 0.125, 0.125], ["Fe", "16d", 0.5, 0.5, 0.5], ["O", "32e", 0.2613, 0.2613, 0.2613]], "relaxed_in": "r²SCAN+U (U = 1.7 eV on Mn and 2.5 eV on Fe)", "starting_structure": "a measured one from the Crystallography Open Database"}, "values": {"lowest_optical_vibration_at_Γ_in_cm⁻¹": 123, "highest_vibration_at_Γ_without_the_longitudinal_shift_in_cm⁻¹": 610}, "notes_on_the_results": {"notes": ["The electronic permittivity wasn't repeated. In PBEsol+U the least direct gap is only 0.87 eV, and under 1 eV VASP's response needs more k-points than we give it time for. The ions' part of the permittivity wasn't repeated.", "The Born charges weren't repeated either, so only the lowest and highest transverse frequencies count as repeated.", "VASP calculated the vibrations at Γ from displacements in PBEsol+U, for the crystal as our DFT code relaxed it, in its magnetic order.", "Optical vibrations at Γ in cm⁻¹, each with the element that has the largest share of its kinetic energy: 123 (×3, 92% Fe), 173 (×3, 47% Mn), 186 (×3, 90% Mn), 203 (×2, 99% Fe), 295 (×3, 52% O), 302 (×3, 100% O), 333 (×2, 100% O), 338 (×3, 92% O), 344 (×3, 62% Fe), 397 (96% Fe), 449 (×3, 92% O), 449 (×2, 99% O), 514 (×3, 86% O), 544 (×3, 98% O), 595 (96% O), 610 (100% O). In a polar crystal these are the transverse frequencies."]}, "run_times": {"this_calculation": ["Our DFT code, PBEsol+U DFPT Γ-point phonons with their ground state (14 atoms, 5×5×5 k-mesh, spin-polarised): 6.5 min on 16 vCPUs (Intel Xeon)."]}}